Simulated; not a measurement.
{"formula": "C10H15Cl2N3Zn", "space_group": "P-1", "property": "electric field gradients and quadrupole couplings", "method": {"name": "r²SCAN+rVV10", "program": "dft", "known_error": "In our tests on 74 crystals, 83 quadrupole couplings of various elements lay typically 10% from the measured ones, and within 25% four times in five, though small ones can be far off."}, "notes": ["The gradients are for atoms at rest. Vzz is the tensor's principal value of largest size. A coupling is the size of eQVzz/h, for the isotope's tabulated quadrupole moment Q (Stone, IAEA, INDC(NDS)-0833, 2021). A site's number counts its element's sites in the structure's order.", "Our tests had no ²H, and no ¹⁴N in a molecule. Where water or a CH₃, NH₃ or NH₄ group turns, a measured coupling is an average, and can be far smaller.", "The remaining notes are on the crystal's structure and ground state.", "In a crystal of molecules, the gap in r²SCAN+rVV10 was typically 35 to 45% narrower than by G₀W₀ in our tests."], "caution": "Some of these results are doubtful; see the notes after them.", "structure": {"cell": {"a": 8.176, "b": 8.131, "c": 10.492, "alpha": 111.06, "beta": 95.99, "gamma": 104.82}, "sites": [["N", "2i", 0.1109, 0.1582, 0.3658], ["N", "2i", 0.2179, 0.0013, 0.786], ["N", "2i", 0.2231, 0.3074, 0.9898], ["H", "2i", 0.0408, 0.2928, 0.2424], ["H", "2i", 0.0589, 0.4162, 0.4238], ["H", "2i", 0.0845, 0.147, 0.4562], ["H", "2i", 0.0979, 0.4913, 0.0874], ["H", "2i", 0.1982, 0.8256, 0.5802], ["H", "2i", 0.2545, 0.7371, 0.7057], ["H", "2i", 0.3396, 0.3856, 0.4689], ["H", "2i", 0.3301, 0.245, 0.2927], ["H", "2i", 0.348, 0.693, 0.2841], ["H", "2i", 0.3533, 0.1118, 0.5311], ["H", "2i", 0.3638, -0.0095, 0.3558], ["H", "2i", 0.367, 0.6754, 0.9061], ["H", "2i", 0.3734, 0.3896, 0.713], ["H", "2i", 0.4655, 0.0285, 0.8822], ["H", "2i", 0.4673, 0.8032, 0.534], ["Zn", "2i", 0.0168, 0.1175, 0.8051], ["C", "2i", 0.0162, 0.2775, 0.3387], ["C", "2i", 0.1765, 0.8162, 0.6792], ["C", "2i", 0.2185, 0.4591, 0.0922], ["C", "2i", 0.2992, 0.2412, 0.3906], ["C", "2i", 0.3569, 0.0834, 0.8798], ["C", "2i", 0.3599, 0.5716, 0.203], ["C", "2i", 0.3685, 0.2594, 0.993], ["C", "2i", 0.3929, 0.1283, 0.4387], ["C", "2i", 0.4836, 0.6351, 0.9018], ["C", "2i", 0.4886, 0.4754, 0.7948], ["Cl", "2i", 0.0254, 0.3018, 0.6826], ["Cl", "2i", 0.1921, 0.8789, 0.068]], "relaxed_in": "r²SCAN+rVV10", "starting_structure": "a measured one from the Crystallography Open Database"}, "values": {"sites": {"N1": {"Vzz_1e21_V_per_m2": -7.75, "asymmetry": 0.24, "isotope": "14N", "quadrupole_coupling_size_MHz": 3.83, "highest_NQR_line_MHz": 3.1}, "N2": {"Vzz_1e21_V_per_m2": -7.05, "asymmetry": 0.18, "isotope": "14N", "quadrupole_coupling_size_MHz": 3.48, "highest_NQR_line_MHz": 2.77}, "N3": {"Vzz_1e21_V_per_m2": -7.64, "asymmetry": 0.2, "isotope": "14N", "quadrupole_coupling_size_MHz": 3.77, "highest_NQR_line_MHz": 3.02}, "H1": {"Vzz_1e21_V_per_m2": 2.67, "asymmetry": 0.05, "isotope": "2H", "quadrupole_coupling_size_MHz": 0.184, "highest_NQR_line_MHz": 0.14}, "H2": {"Vzz_1e21_V_per_m2": 2.69, "asymmetry": 0.05, "isotope": "2H", "quadrupole_coupling_size_MHz": 0.186, "highest_NQR_line_MHz": 0.142}, "H3": {"Vzz_1e21_V_per_m2": 3.2, "asymmetry": 0.14, "isotope": "2H", "quadrupole_coupling_size_MHz": 0.221, "highest_NQR_line_MHz": 0.174}, "H4": {"Vzz_1e21_V_per_m2": 2.78, "asymmetry": 0.06, "isotope": "2H", "quadrupole_coupling_size_MHz": 0.192, "highest_NQR_line_MHz": 0.147}, "H5": {"Vzz_1e21_V_per_m2": 2.6, "asymmetry": 0.04, "isotope": "2H", "quadrupole_coupling_size_MHz": 0.18, "highest_NQR_line_MHz": 0.136}, "H6": {"Vzz_1e21_V_per_m2": 2.69, "asymmetry": 0.06, "isotope": "2H", "quadrupole_coupling_size_MHz": 0.186, "highest_NQR_line_MHz": 0.142}, "H7": {"Vzz_1e21_V_per_m2": 2.61, "asymmetry": 0.06, "isotope": "2H", "quadrupole_coupling_size_MHz": 0.18, "highest_NQR_line_MHz": 0.138}, "H8": {"Vzz_1e21_V_per_m2": 2.69, "asymmetry": 0.06, "isotope": "2H", "quadrupole_coupling_size_MHz": 0.186, "highest_NQR_line_MHz": 0.142}, "H9": {"Vzz_1e21_V_per_m2": 2.9, "asymmetry": 0.04, "isotope": "2H", "quadrupole_coupling_size_MHz": 0.2, "highest_NQR_line_MHz": 0.152}, "H10": {"Vzz_1e21_V_per_m2": 2.78, "asymmetry": 0.03, "isotope": "2H", "quadrupole_coupling_size_MHz": 0.192, "highest_NQR_line_MHz": 0.145}, "H11": {"Vzz_1e21_V_per_m2": 2.8, "asymmetry": 0.02, "isotope": "2H", "quadrupole_coupling_size_MHz": 0.193, "highest_NQR_line_MHz": 0.146}, "H12": {"Vzz_1e21_V_per_m2": 2.75, "asymmetry": 0.05, "isotope": "2H", "quadrupole_coupling_size_MHz": 0.19, "highest_NQR_line_MHz": 0.145}, "H13": {"Vzz_1e21_V_per_m2": 2.79, "asymmetry": 0.04, "isotope": "2H", "quadrupole_coupling_size_MHz": 0.193, "highest_NQR_line_MHz": 0.146}, "H14": {"Vzz_1e21_V_per_m2": 2.58, "asymmetry": 0.06, "isotope": "2H", "quadrupole_coupling_size_MHz": 0.178, "highest_NQR_line_MHz": 0.136}, "H15": {"Vzz_1e21_V_per_m2": 2.84, "asymmetry": 0.02, "isotope": "2H", "quadrupole_coupling_size_MHz": 0.196, "highest_NQR_line_MHz": 0.148}, "Zn": {"Vzz_1e21_V_per_m2": 3.43, "asymmetry": 0.37, "isotope": "67Zn", "quadrupole_coupling_size_MHz": 10.1, "highest_NQR_line_MHz": 2.96}, "C1": {"Vzz_1e21_V_per_m2": 2.36, "asymmetry": 0.47}, "C2": {"Vzz_1e21_V_per_m2": 2.57, "asymmetry": 0.27}, "C3": {"Vzz_1e21_V_per_m2": 3.54, "asymmetry": 0.69}, "C4": {"Vzz_1e21_V_per_m2": 2.51, "asymmetry": 0.32}, "C5": {"Vzz_1e21_V_per_m2": 3.99, "asymmetry": 0.18}, "C6": {"Vzz_1e21_V_per_m2": 3.2, "asymmetry": 0.04}, "C7": {"Vzz_1e21_V_per_m2": 2.42, "asymmetry": 0.79}, "C8": {"Vzz_1e21_V_per_m2": 0.54, "asymmetry": 0.84}, "C9": {"Vzz_1e21_V_per_m2": 3.25, "asymmetry": 0.1}, "C10": {"Vzz_1e21_V_per_m2": 3.95, "asymmetry": 0.05}, "Cl1": {"Vzz_1e21_V_per_m2": 8.96, "asymmetry": 0.13, "Vzz_axis": "towards a neighbouring Zn", "isotope": "35Cl", "quadrupole_coupling_size_MHz": 17.7, "highest_NQR_line_MHz": 8.88}, "Cl2": {"Vzz_1e21_V_per_m2": 10.3, "asymmetry": 0.06, "Vzz_axis": "towards a neighbouring Zn", "isotope": "35Cl", "quadrupole_coupling_size_MHz": 20.4, "highest_NQR_line_MHz": 10.2}}}, "ground_state": {"method": "r²SCAN+rVV10", "program": "dft", "energy_above_hull_meV_per_atom": 159, "magnetic_order": "none"}, "notes_on_the_results": {"notes": ["By Löwdin's projections, Cl1's p orbital along the axis of Vzz holds 1.83 electrons, and the two across it 1.95 each on average; Cl2's p orbital along the axis of Vzz holds 1.81 electrons, and the two across it 1.96 each on average. These counts move charge from anions to cations, so they compare only between sites with like neighbours, and to about 0.03 electron. In our tests an imbalance of under 0.2 electron followed the gradient poorly.", "Where the asymmetry is near 1, Vzz's sign and axis say little.", "The remaining notes are on the crystal's structure and ground state.", "Its volume ends 8% smaller than in the measured structure from which it began. The calculation leaves out thermal and zero-point expansion."]}, "run_times": {"this_property": ["r²SCAN+rVV10 single point with electric field gradients (62 atoms, 75 k-points): 21 s on 16 vCPUs (AMD EPYC).", "r²SCAN+rVV10 single point (62 atoms, 75 k-points): 77 s on 16 vCPUs (Intel Xeon).", "Together these used 26 vCPU-minutes."]}}